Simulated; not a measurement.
{"material": "amorphous Tm₀.₆B₀.₄O₁.₅ on Si", "family": "amorphous insulators on silicon, germanium and other cubic channels", "design": {"channel": "Si", "host": "Tm", "guest": "B", "share": 0.4, "nitrogen": 0}, "what": "one cell of amorphous Tm₀.₆B₀.₄O₁.₅", "formula": "Tm26B18O66", "method": "Quenched from the melt with the learned potential PET-MAD, which also gave the vibrations, and relaxed with its cell in r²SCAN (our DFT code). The gap with vibrations is from one snapshot, so its difference from the gap at rest is noisy. A gap is at Γ. It passes over one filled level for every 20 anions, and up to as many empty ones that are spread over fewer than ten atoms. The optical permittivity is from r²SCAN in VASP.", "check_against_measurements": {"summary": "This method failed its check, against internal photoemission from one group on 12 channels and photoemission from seven groups on silicon. Between channels, a change in the insulator's conduction edge over the channel's valence edge was 0.68 eV off (root mean square), where 0.5 was allowed and predicting no change gives 0.70. A change of insulator was 0.69 eV off for electrons, against 0.64, and 0.87 for holes, against 0.92. Without silica, both were about twice as far off as predicting no change. Against internal photoemission, the conduction edges of insulators other than silica lay 0.5 eV too low on silicon, on average, and 0.5 eV too high on germanium. Barriers for holes were 0.7 eV too high on average, and Al₂O₃'s and HfO₂'s on silicon 0.9 to 2.3 eV too high. Nine of the alloy channels weren't compared, SiGe among them. The channel's gap, which the barrier for electrons subtracts, is unchecked, as are the density, the permittivity and the bonds.", "properties": {}}, "known_limit": "Where our DFT code holds a lanthanide's 4f shell in the core, it uses pslibrary's PAW files with an added f projector. That projector was set by agreement with VASP, so a repeat in VASP isn't wholly independent.", "caveats": ["The learned potential treated Tm as Lu. DFT has Tm with its 4f shell in the core, so the edges leave out any 4f levels.", "By our own rule, a cell is partly crystallised if its cations' strongest Bragg peak is over half a perfect crystal's. Glassy ones have 0.15 to 0.4 of it, and some lie between.", "The hybrid's gaps of these glasses can miss those of real films by about 2 eV either way. Silica's is 9.9 eV against a measured 8.9 (Afanas'ev and Stesmans, 2000)."], "quench_ps": 15.0, "partly_crystallised": false, "density_g_cm3": 6.869, "optical_permittivity_zz": 3.151, "gap_ev": {"r2scan": 4.734, "hse06": 5.827, "dielectric_dependent_pbe0": 7.206, "dielectric_dependent_pbe0_with_vibrations": 6.824}, "cations": {"B": {"anions_around": 3.056, "median_bond_angstrom": 1.376}, "Tm": {"anions_around": 6.962, "median_bond_angstrom": 2.27}}, "largest_force_left_ev_angstrom": 0.047, "structure_from_learned_potential": {"lattice_angstrom": [[11.112, 0.0, 0.0], [0.0, 11.112, 0.0], [0.0, 0.0, 11.112]], "sites_fractional": [["O", 0.8663, 0.239, 0.0633], ["B", 0.0986, 0.694, 0.4328], ["O", 0.7588, 0.777, 0.8391], ["O", 0.2265, 0.696, 0.4105], ["B", 0.4751, 0.6727, 0.1518], ["O", 0.1985, 0.9754, 0.5361], ["B", 0.2053, 0.3356, 0.5515], ["O", 0.4203, 0.1649, 0.1645], ["O", 0.4906, 0.2648, 0.7262], ["Tm", 0.0819, 0.9913, 0.3806], ["O", 0.1603, 0.3095, 0.2175], ["Tm", 0.6823, 0.5985, 0.6917], ["O", 0.7974, 0.4398, 0.5856], ["Tm", 0.8512, 0.3976, 0.9098], ["O", 0.0637, 0.5954, 0.7869], ["O", 0.3839, 0.0326, 0.6403], ["O", 0.3604, 0.3636, 0.8563], ["Tm", 0.328, 0.3236, 0.0795], ["B", 0.6242, 0.4005, 0.0782], ["O", 0.9522, 0.0283, 0.812], ["O", 0.3867, 0.4066, 0.241], ["B", 0.8293, 0.3616, 0.6807], ["B", 0.0472, 0.9497, 0.8105], ["O", 0.5316, 0.4705, 0.7737], ["Tm", 0.0024, 0.4071, 0.1494], ["O", 0.1397, 0.2325, 0.7908], ["O", 0.6872, 0.4562, 0.9928], ["O", 0.777, 0.7698, 0.0442], ["B", 0.5837, 0.8337, 0.2627], ["Tm", 0.4236, 0.5941, 0.884], ["O", 0.6606, 0.9697, 0.7238], ["O", 0.6715, 0.8626, 0.3401], ["Tm", 0.3758, 0.0252, 0.2915], ["O", 0.6635, 0.4215, 0.2016], ["O", 0.1388, 0.5497, 0.1653], ["Tm", 0.5389, 0.0463, 0.0551], ["O", 0.9262, 0.3862, 0.3267], ["Tm", 0.0474, 0.162, 0.935], ["O", 0.2208, 0.1311, 0.3326], ["Tm", 0.7351, 0.0563, 0.3575], ["O", 0.3941, 0.826, 0.4205], ["Tm", 0.4752, 0.8875, 0.8003], ["Tm", 0.7495, 0.4453, 0.3939], ["O", 0.0432, 0.3591, 0.9642], ["O", 0.0233, 0.1966, 0.3603], ["O", 0.5232, 0.6158, 0.0553], ["O", 0.6049, 0.8747, 0.9553], ["Tm", 0.1646, 0.4233, 0.8103], ["Tm", 0.8365, 0.7811, 0.409], ["O", 0.7063, 0.1317, 0.9707], ["O", 0.0355, 0.7969, 0.4352], ["O", 0.3574, 0.6904, 0.1754], ["O", 0.5519, 0.3693, 0.4457], ["Tm", 0.1949, 0.7471, 0.7963], ["Tm", 0.4656, 0.2033, 0.5398], ["O", 0.2903, 0.2609, 0.5986], ["O", 0.1477, 0.4224, 0.6138], ["O", 0.011, 0.828, 0.7927], ["O", 0.1864, 0.3314, 0.4254], ["O", 0.3474, 0.7799, 0.9149], ["O", 0.0555, 0.5832, 0.4506], ["O", 0.5656, 0.7124, 0.2331], ["Tm", 0.6348, 0.1569, 0.7951], ["B", 0.2331, 0.0544, 0.0491], ["O", 0.4719, 0.0718, 0.8746], ["O", 0.6399, 0.1289, 0.5896], ["B", 0.1728, 0.5849, 0.0521], ["Tm", 0.927, 0.6765, 0.9171], ["B", 0.2882, 0.8009, 0.3709], ["O", 0.8105, 0.2323, 0.4036], ["O", 0.2296, 0.8759, 0.2886], ["O", 0.7647, 0.9604, 0.5406], ["O", 0.3337, 0.9866, 0.0761], ["O", 0.5283, 0.713, 0.7286], ["O", 0.5195, 0.9199, 0.2041], ["B", 0.4635, 0.3705, 0.7851], ["Tm", 0.2453, 0.4911, 0.329], ["B", 0.9215, 0.2681, 0.3653], ["Tm", 0.841, 0.875, 0.7042], ["O", 0.5306, 0.3269, 0.0579], ["O", 0.302, 0.6011, 0.7309], ["O", 0.3111, 0.8371, 0.6611], ["Tm", 0.3071, 0.1583, 0.7838], ["O", 0.2435, 0.1636, 0.9901], ["O", 0.897, 0.9609, 0.3382], ["O", 0.8283, 0.7107, 0.5971], ["O", 0.1222, 0.0085, 0.072], ["O", 0.6968, 0.1441, 0.1781], ["B", 0.5049, 0.4819, 0.477], ["B", 0.7615, 0.1733, 0.074], ["B", 0.709, 0.8113, 0.9496], ["Tm", 0.4017, 0.6782, 0.5791], ["O", 0.1246, 0.6921, 0.0035], ["O", 0.5835, 0.5697, 0.5157], ["O", 0.1656, 0.9731, 0.825], ["O", 0.3856, 0.5091, 0.4737], ["O", 0.5211, 0.1214, 0.3779], ["O", 0.8974, 0.5413, 0.0536], ["B", 0.6821, 0.0179, 0.6102], ["B", 0.1537, 0.2399, 0.3293], ["O", 0.7493, 0.3054, 0.7547], ["O", 0.2537, 0.518, 0.9862], ["B", 0.2924, 0.9506, 0.6057], ["Tm", 0.9774, 0.539, 0.6256], ["Tm", 0.5333, 0.282, 0.2595], ["Tm", 0.2472, 0.8199, 0.0908], ["O", 0.8295, 0.5558, 0.8053], ["Tm", 0.7248, 0.6074, 0.1355], ["O", 0.9443, 0.3671, 0.7204], ["O", 0.7947, 0.6158, 0.3174]]}, "structure_after_r2scan": {"lattice_angstrom": [[11.094, 0.011, 0.151], [0.011, 11.072, 0.211], [0.151, 0.211, 11.111]], "sites_fractional": [["O", 0.8607, 0.2309, 0.0496], ["B", 0.0888, 0.7144, 0.456], ["O", 0.7625, 0.786, 0.837], ["O", 0.2134, 0.6937, 0.4317], ["B", 0.4707, 0.6665, 0.1665], ["O", 0.2538, 0.9898, 0.4993], ["B", 0.2017, 0.3379, 0.5467], ["O", 0.4252, 0.1563, 0.1681], ["O", 0.4814, 0.2687, 0.728], ["Tm", 0.0824, 0.9937, 0.3716], ["O", 0.1617, 0.3214, 0.2126], ["Tm", 0.6788, 0.595, 0.69], ["O", 0.7965, 0.4352, 0.5857], ["Tm", 0.8511, 0.4009, 0.9114], ["O", 0.0636, 0.6014, 0.7815], ["O", 0.3989, 0.0318, 0.6486], ["O", 0.3601, 0.3669, 0.8681], ["Tm", 0.3335, 0.3093, 0.0793], ["B", 0.6266, 0.4023, 0.0727], ["O", 0.9581, 0.0395, 0.8137], ["O", 0.3938, 0.3981, 0.2338], ["B", 0.824, 0.3601, 0.6865], ["B", 0.0509, 0.9602, 0.8036], ["O", 0.5287, 0.4722, 0.7744], ["Tm", 0.0041, 0.4218, 0.1495], ["O", 0.1424, 0.2409, 0.8007], ["O", 0.6829, 0.4708, 0.9867], ["O", 0.7766, 0.7743, 0.0425], ["B", 0.5851, 0.8215, 0.2816], ["Tm", 0.424, 0.5943, 0.8908], ["O", 0.6648, 0.9767, 0.7185], ["O", 0.6734, 0.8409, 0.3605], ["Tm", 0.3745, 0.0171, 0.3096], ["O", 0.6675, 0.4164, 0.1943], ["O", 0.1322, 0.5679, 0.1659], ["Tm", 0.537, 0.0333, 0.0594], ["O", 0.9252, 0.3831, 0.3256], ["Tm", 0.0437, 0.1649, 0.9419], ["O", 0.2184, 0.1349, 0.3148], ["Tm", 0.7369, 0.0369, 0.3447], ["O", 0.3949, 0.8066, 0.4159], ["Tm", 0.4783, 0.8884, 0.7978], ["Tm", 0.7476, 0.4367, 0.3947], ["O", 0.0409, 0.3654, 0.9675], ["O", 0.0214, 0.1934, 0.356], ["O", 0.5167, 0.6186, 0.0651], ["O", 0.6, 0.8698, 0.9545], ["Tm", 0.1698, 0.4307, 0.8093], ["Tm", 0.8512, 0.7601, 0.4035], ["O", 0.7056, 0.1145, 0.9666], ["O", 0.0435, 0.825, 0.4816], ["O", 0.3516, 0.6754, 0.1967], ["O", 0.5511, 0.369, 0.4379], ["Tm", 0.1963, 0.7528, 0.7945], ["Tm", 0.4659, 0.2055, 0.5419], ["O", 0.2846, 0.2609, 0.5972], ["O", 0.1447, 0.4283, 0.6062], ["O", 0.0147, 0.839, 0.7835], ["O", 0.1839, 0.3328, 0.4201], ["O", 0.3458, 0.7797, 0.9157], ["O", 0.0135, 0.6196, 0.4495], ["O", 0.5621, 0.7042, 0.2444], ["Tm", 0.6289, 0.1587, 0.7977], ["B", 0.2331, 0.0422, 0.0565], ["O", 0.468, 0.0693, 0.8797], ["O", 0.6443, 0.15, 0.5959], ["B", 0.1661, 0.5931, 0.0475], ["Tm", 0.9252, 0.6834, 0.9103], ["B", 0.2834, 0.7904, 0.3782], ["O", 0.8033, 0.2215, 0.385], ["O", 0.225, 0.8659, 0.2942], ["O", 0.7774, 0.9889, 0.5367], ["O", 0.3352, 0.9763, 0.0865], ["O", 0.528, 0.7123, 0.7299], ["O", 0.5315, 0.9176, 0.2231], ["B", 0.46, 0.3723, 0.789], ["Tm", 0.2592, 0.4942, 0.3127], ["B", 0.9167, 0.2617, 0.3573], ["Tm", 0.844, 0.8782, 0.6901], ["O", 0.5389, 0.3222, 0.0527], ["O", 0.3022, 0.5997, 0.7372], ["O", 0.3164, 0.839, 0.6527], ["Tm", 0.303, 0.152, 0.7873], ["O", 0.2396, 0.1544, 0.9984], ["O", 0.9025, 0.9433, 0.3217], ["O", 0.8174, 0.7153, 0.5937], ["O", 0.1236, 0.9883, 0.0755], ["O", 0.6938, 0.1352, 0.1721], ["B", 0.504, 0.4802, 0.4721], ["B", 0.7581, 0.1618, 0.0645], ["B", 0.7092, 0.8149, 0.9473], ["Tm", 0.4031, 0.6715, 0.5807], ["O", 0.1193, 0.6999, 0.9937], ["O", 0.5806, 0.5629, 0.5191], ["O", 0.1716, 0.981, 0.8122], ["O", 0.3855, 0.5102, 0.465], ["O", 0.5215, 0.1148, 0.3865], ["O", 0.8932, 0.5457, 0.0482], ["B", 0.6915, 0.0389, 0.6091], ["B", 0.1539, 0.2445, 0.3225], ["O", 0.7397, 0.314, 0.7666], ["O", 0.2486, 0.5243, 0.9883], ["B", 0.3172, 0.954, 0.5947], ["Tm", 0.9711, 0.5392, 0.6306], ["Tm", 0.5421, 0.2709, 0.2557], ["Tm", 0.2427, 0.8115, 0.0979], ["O", 0.8334, 0.5611, 0.7971], ["Tm", 0.7193, 0.6086, 0.1337], ["O", 0.9392, 0.3618, 0.7251], ["O", 0.7922, 0.6053, 0.3115]]}, "run_times": ["r²SCAN and HSE06 on the channel's crystal in our DFT code (8 atoms): 26 s on 16 vCPUs (Intel Xeon).", "melt, quench and vibrations of the glass with PET-MAD, 6 runs (110 atoms): 1,004 to 1,323 s each on 4 vCPUs (Intel Xeon).", "r²SCAN relaxation of the glass in our DFT code, 6 runs (110 atoms): 260 to 825 s each on 16 vCPUs (AMD EPYC, Intel Xeon).", "levels of the glass in our DFT code, once with HSE06 and twice with dielectric-dependent PBE0, 6 runs (110 atoms): 285 to 583 s each on 16 vCPUs (AMD EPYC, Intel Xeon).", "melt and quench of the insulator on the channel with PET-MAD, 10 runs (224 atoms): 722 to 1,445 s each on 16 vCPUs (AMD EPYC, Intel Xeon).", "r²SCAN relaxation of the stack in our DFT code, 10 runs (224 atoms): 146 to 671 s each on 16 vCPUs (Intel Xeon)."]}